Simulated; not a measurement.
{"formula": "ZnP2", "space_group": "Pna2_1", "property": "elastic stiffness", "method": {"name": "r²SCAN, from the stresses under strains of about 1% with the atoms relaxed, at 0 K", "program": "dft", "known_error": "In our tests of r²SCAN on semiconductors and insulators without moments, the bulk modulus was typically 6% from the measured one (167 crystals), and the shear modulus 4%, mostly too high (57)."}, "notes": ["The constants are the independent ones, in Voigt's notation, with x along a and y in the plane of a and b.", "The first three moduli are a polycrystal's, as Hill's means of Reuss's and Voigt's bounds, and they give the sound speeds and the Debye temperature. The hydrostatic bulk modulus is a single crystal's, in the limit of zero pressure. The minimum conductivity is Cahill's estimate of what vibrations alone would carry in the same solid fully disordered, at high temperature, and isn't the crystal's.", "An elastically stable crystal can still have unstable vibrations.", "The remaining notes are on the crystal's structure and ground state.", "The gap in r²SCAN is typically 20 to 30% too narrow, by our tests."], "structure": {"cell": {"a": 9.228, "b": 5.108, "c": 5.005}, "sites": [["Zn", "4a", 0.1481, 0.0969, 0], ["P", "4a", 0.0034, 0.7414, 0.156], ["P", "4a", 0.132, 0.4306, 0.3354]], "relaxed_in": "r²SCAN", "starting_structure": "a calculated one from the Alexandria database"}, "values": {"bulk_modulus_GPa": 77.1, "shear_modulus_GPa": 47.6, "young_modulus_GPa": 118, "poisson_ratio": 0.24, "elastically_stable": true, "elastic_constants_GPa": {"C11": 136, "C12": 48.8, "C13": 48.8, "C22": 129, "C23": 55.5, "C33": 124, "C44": 66.6, "C55": 49.2, "C66": 48.9}, "density_g_per_cm3": 3.58, "hydrostatic_bulk_modulus_GPa": 77.1, "bulk_modulus_bounds_GPa": [77.1, 77.1], "shear_modulus_bounds_GPa": [46.6, 48.6], "universal_anisotropy_index": 0.22, "bulk_over_shear_modulus": 1.62, "young_moduli_along_x_y_z_GPa": [109, 97.5, 93.3], "linear_compressibilities_along_x_y_z_per_TPa": [4.23, 4.22, 4.52], "longitudinal_sound_speed_km_per_s": 6.26, "transverse_sound_speed_km_per_s": 3.64, "mean_sound_speed_km_per_s": 4.04, "debye_temperature_K": 446, "minimum_lattice_thermal_conductivity_W_per_m_K": 1.0}, "measured": ["Measured on ZnP2 (α, P41212): Debye temperature 465 K.", "Measured on ZnP2 (P41212): bulk modulus 63.6 GPa (single crystal, ultrasonic velocities).", "Measured on ZnP2 (P43212): bulk modulus 62.91 GPa (listed as experimental).", "Measured on ZnP2 (β, monoclinic, P21/c): density 3.55 g/cm³.", "Measured on ZnP2 (phase not stated): density 3.51 g/cm³.", "Measured on ZnP2 (P41212): shear modulus 39.3 GPa (single crystal, ultrasonic velocities).", "Measured on ZnP2 (P43212): shear modulus 39.3 GPa (by ultrasound, on a single crystal)."], "ground_state": {"method": "r²SCAN", "program": "dft", "energy_above_hull_meV_per_atom": 0, "magnetic_order": "none"}, "run_times": {"this_property": ["r²SCAN relaxation in a fixed cell for the elastic constants, 6 runs (12 atoms, 72 k-points): from 13 s to 17 s (both of those: 5 steps) on 16 vCPUs (AMD EPYC), summing to 87 s.", "r²SCAN relaxation in a fixed cell for the elastic constants (12 atoms, 72 k-points, 3 steps): 19 s on 4 vCPUs (AMD EPYC).", "Together these used 24 vCPU-minutes."]}}